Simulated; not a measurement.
{"formula": "Ca4SnTe5", "space_group": "I4/mmm", "property": "infrared spectrum", "method": {"name": "r²SCAN+rVV10, from the harmonic vibrations at Γ and the Born charges, with the response to a field in r²SCAN", "program": "dft", "known_error": "In our tests of r²SCAN on 200 measured infrared and Raman lines of 41 crystals, half of the frequencies were within 1.6% and nine in ten within 7%, soft ones worst, but no intensity was compared with a measurement."}, "notes": ["By symmetry, the optical modes are 4A1g + 4Eg, seen in Raman spectra alone; and 5A2u + 5Eu, seen in infrared spectra alone.", "Only a few kinds of bond are examined in naming a mode's motion, so it may also stretch others.", "The lines are at their harmonic, transverse frequencies. Stability away from Γ wasn't calculated. Intensities are areas, averaged over directions and for a mole of the formula as it's written. A relative one has the largest as 100, and is null where symmetry forbids the line. Brackets give the direction of the field that is absorbed. Only the main shares of the kinetic energy are given.", "The values leave out spin–orbit coupling.", "The remaining notes are on the crystal's structure and ground state.", "Without spin–orbit coupling, a narrow gap in r²SCAN+rVV10 of a compound of Sb, Te, Hg or Tl can be too wide as well as too narrow.", "With spin–orbit coupling a gap in r²SCAN+rVV10 is usually too narrow, so it needn't be nearer the real one than the gap without."], "caution": "Some of these results are doubtful; see the notes after them.", "values": {"infrared_active_lines": 10, "strongest_line_cm-1": 10, "its_intensity_km_per_mol": 1454, "total_intensity_km_per_mol": 3898, "highest_polar_longitudinal_frequency_cm-1": 215, "lines": [{"frequency_cm-1": 10, "symmetry": "Eu (⊥ c)", "relative_intensity": 100, "raman_active": false, "kinetic_energy": "Sn 66%, Te 33%"}, {"frequency_cm-1": 33, "symmetry": "Eu (⊥ c)", "relative_intensity": 1, "raman_active": false, "kinetic_energy": "Te 70%, Sn 20%"}, {"frequency_cm-1": 36, "symmetry": "Eg", "relative_intensity": null, "raman_active": true, "kinetic_energy": "Te 78%, Ca 22%"}, {"frequency_cm-1": 49, "symmetry": "Eu (⊥ c)", "relative_intensity": 4, "raman_active": false, "kinetic_energy": "Te 81%, Ca 18%"}, {"frequency_cm-1": 55, "symmetry": "Eg", "relative_intensity": null, "raman_active": true, "kinetic_energy": "Te 78%, Ca 22%"}, {"frequency_cm-1": 70, "symmetry": "A2u (∥ c)", "relative_intensity": 7, "raman_active": false, "kinetic_energy": "Sn 57%, Te 41%"}, {"frequency_cm-1": 90, "symmetry": "A2u (∥ c)", "relative_intensity": 0, "raman_active": false, "kinetic_energy": "Te 86%"}, {"frequency_cm-1": 91, "symmetry": "A1g", "relative_intensity": null, "raman_active": true, "kinetic_energy": "Te 88%"}, {"frequency_cm-1": 95, "symmetry": "A1g", "relative_intensity": null, "raman_active": true, "kinetic_energy": "Te 87%"}, {"frequency_cm-1": 106, "symmetry": "A2u (∥ c)", "relative_intensity": 14, "raman_active": false, "kinetic_energy": "Te 68%, Sn 21%"}, {"frequency_cm-1": 165, "symmetry": "Eu (⊥ c)", "relative_intensity": 87, "raman_active": false, "kinetic_energy": "Ca 76%, Te 24%", "motion": "stretches Ca–Te"}, {"frequency_cm-1": 165, "symmetry": "A2u (∥ c)", "relative_intensity": 43, "raman_active": false, "kinetic_energy": "Ca 78%, Te 21%", "motion": "stretches Ca–Te"}, {"frequency_cm-1": 166, "symmetry": "Eg", "relative_intensity": null, "raman_active": true, "kinetic_energy": "Ca 78%, Te 22%", "motion": "stretches Ca–Te"}, {"frequency_cm-1": 168, "symmetry": "Eu (⊥ c)", "relative_intensity": 8, "raman_active": false, "kinetic_energy": "Ca 78%, Te 22%", "motion": "stretches Ca–Te"}, {"frequency_cm-1": 168, "symmetry": "Eg", "relative_intensity": null, "raman_active": true, "kinetic_energy": "Ca 78%, Te 22%", "motion": "stretches Ca–Te"}, {"frequency_cm-1": 170, "symmetry": "A1g", "relative_intensity": null, "raman_active": true, "kinetic_energy": "Ca 86%", "motion": "stretches Ca–Te"}, {"frequency_cm-1": 181, "symmetry": "A2u (∥ c)", "relative_intensity": 4, "raman_active": false, "kinetic_energy": "Ca 81%", "motion": "stretches Ca–Te"}, {"frequency_cm-1": 190, "symmetry": "A1g", "relative_intensity": null, "raman_active": true, "kinetic_energy": "Ca 88%", "motion": "stretches Ca–Te"}]}, "structure": {"cell": {"a": 4.487, "c": 31.831}, "sites": [["Ca", "4e", 0, 0, 0.2003], ["Ca", "4e", 0, 0, 0.3999], ["Sn", "2a", 0, 0, 0], ["Te", "2b", 0, 0, 0.5], ["Te", "4e", 0, 0, 0.1001], ["Te", "4e", 0, 0, 0.3]], "relaxed_in": "r²SCAN+rVV10", "starting_structure": "a calculated one from the Alexandria database"}, "ground_state": {"method": "r²SCAN+rVV10", "program": "dft", "energy_above_hull_meV_per_atom": 9, "magnetic_order": "none"}, "notes_on_the_results": {"notes": ["The second strongest line, at 165 cm⁻¹, is 87% as strong as the strongest, so a small error could make them change places.", "The Born charges, as means over directions and each element's atoms, are 2.34 for Ca, 5.94 for Sn and −3.06 for Te. A line's dipole needn't follow from the mean Born charges, since their principal values run from 3.56 to 7.12 for Sn and from −6.91 to −1.71 for Te.", "The polar mode at 10 cm⁻¹ is so soft that a small error in the forces would move it far.", "The lowest vibration at Γ, at 10 cm⁻¹, is too near zero to tell whether the crystal would distort."]}, "run_times": {"this_property": ["r²SCAN+rVV10 finite-difference Γ-point phonons with their ground state, 2 runs (10 atoms): 78 s (81 k-points) and 3.8 min (288 k-points) on 16 vCPUs (Intel Xeon).", "r²SCAN DFPT permittivity and Born charges with their ground state (10 atoms, 81 k-points, 392-point k-mesh for the density and further k-points of its own for the field's response): 56 s on 16 vCPUs (AMD EPYC).", "Together these used 96 vCPU-minutes."]}}